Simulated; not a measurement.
{"formula": "BiPaS4", "space_group": "C2/m", "property": "relaxed structure and formation energy", "method": {"name": "r²SCAN+rVV10", "program": "dft", "known_error": "On compounds of Pa to Cm in our tests, with or without rVV10, it missed over 50 measured formation enthalpies by 0.07 to 0.08 eV per atom and 147 volumes by 2.2% on average. Its competing phases and elements may have used any of our builds. Put on one zero, their energies agreed within 0.13 meV per atom in nine of ten, but about one magnetic run in fifty ended in another state."}, "notes": ["A learned potential took the relaxation's first steps, and DFT finished it. No distortion of lower symmetry was looked for, except any that an order of spins or orbitals brings, so the crystal may be unstable against one.", "The values with spin–orbit coupling rest on a further run, with no atom moved. All the others leave it out. With Pa to Cm we haven't tested the coupling's effect on the formation energy against measurement, and it can differ much between functionals and between programs.", "The hull is built from a list of measured and predicted phases of these elements, in the same method. Most of those were relaxed by a learned potential and then loosely by DFT, which in a few left the potential's cell as it was.", "In our tests the cohesive energies of Th to Cm missed by up to 1 eV per atom.", "Without spin–orbit coupling, which lowers free atoms of Tl, Pb, Bi and Po, the cohesive energy is too high.", "A label such as S1 counts that element's sites, in the structure's order.", "Few compounds of Pa have been made, so a missing competing phase is likelier than usual.", "Protactinium has no stable isotope, so this crystal is radioactive.", "Without spin–orbit coupling, the gap in r²SCAN+rVV10 of a compound of Pb, Bi or Po can be far wider than the real one, as it is in PbTe and Bi₂Te₃.", "With spin–orbit coupling a gap in r²SCAN+rVV10 is usually too narrow, so it needn't be nearer the real one than the gap without."], "structure": {"cell": {"a": 13.56, "b": 4.058, "c": 6.947, "beta": 121.2}, "sites": [["Bi", "2a", 0, 0, 0], ["Pa", "2d", 0, 0.5, 0.5], ["S", "4i", 0.1224, 0, 0.773], ["S", "4i", 0.3763, 0, 0.6872]], "relaxed_in": "r²SCAN+rVV10", "before_relaxation": {"source": "a calculated one from the Alexandria database", "space_group": "C2/m", "cell": {"a": 14.977, "b": 4.092, "c": 6.983, "beta": 117.76}, "sites": [["Bi", "2a", 0, 0, 0], ["Pa", "2d", 0, 0.5, 0.5], ["S", "4i", 0.1067, 0, 0.7546], ["S", "4i", 0.3912, 0, 0.7029]]}}, "values": {"formation_energy_eV_per_atom": -1.188, "energy_above_hull_meV_per_atom": 37, "cohesive_energy_eV_per_atom": 4.81, "band_gap_eV": 1.62, "gap_is_direct": false, "least_direct_gap_eV": 1.79, "density_g_per_cm3": 5.77, "volume_Å3_per_atom": 27.25, "magnetic_order": "none", "formation_energy_with_spin_orbit_eV_per_atom": -1.139, "band_gap_with_spin_orbit_eV": 1.45, "least_direct_gap_with_spin_orbit_eV": 1.61, "dimensions_of_bonding": 2, "is_polar": false, "nearest_neighbours_Å": {"Pa–S": 2.6, "Bi–S": 2.81}, "neighbours": {"Bi": "6 S (4 at 2.81 and 2 at 2.82 Å) [BiS₆ octahedron, angles 82 to 98°]", "Pa": "6 S (2 at 2.60 and 4 at 2.68 Å) [PaS₆ octahedron, angles 82 to 98°]", "S1": "2 Pa at 2.68 Å and 1 Bi at 2.82 Å", "S2": "1 Pa at 2.60 Å and 2 Bi at 2.81 Å"}, "lowest_mixture_of_other_formulas": [{"formula": "Pa2S5", "space_group": "C2/c", "share_of_atoms": 0.583, "formation_energy_eV_per_atom": -1.776, "structure_is_from": "Alexandria"}, {"formula": "Bi2S3", "space_group": "Pnma", "share_of_atoms": 0.417, "formation_energy_eV_per_atom": -0.454, "structure_is_from": "the Materials Project"}], "energy_above_that_mixture_meV_per_atom": 37}, "notes_on_the_results": {"notes": ["Through its 6 S, Bi shares edges with 2 Bi and 4 Pa. Through its 6 S, Pa shares edges with 4 Bi and 2 Pa.", "The strongest bonds, judged by their lengths, form layers, and the shortest contact between those is S–S at 3.66 Å.", "The formation energy is relative to rhombohedral Bi, tetragonal Pa and orthorhombic S₈.", "Another structure of this formula, one from OQMD in space group P2/m, is level with the crystal, and has nearly the same volume.", "No moments survive from a start with parallel spins.", "The band gap is indirect, from the zone-boundary point k = (0, 0, 0.5) to the zone-boundary point k = (0.5, 0.5, −0.5). The least direct gap lies at the zone-boundary point k = (0, 0, 0.5). Here k is in the reciprocal axes of the conventional cell."]}, "run_times": {"relaxation_and_ground_state": ["The learned potential PET-MAD, first guess at the structure, which DFT may not use (6 atoms): 13 s on 4 vCPUs (AMD EPYC).", "r²SCAN+rVV10 single point, 2 runs (6 atoms): 5 s (45 k-points) and 9 s (48 k-points, spin-polarised) on 4 vCPUs (Intel Xeon).", "r²SCAN+rVV10 relaxation, 2 runs (6 atoms): 12 s (60 k-points, 5 steps) and 16 s (48 k-points, 9 steps) on 4 vCPUs (Intel Xeon).", "r²SCAN+rVV10 relaxation (6 atoms, 240 k-points, 4 steps): 6 s on 16 vCPUs (AMD EPYC).", "r²SCAN+rVV10 single point with band energies, 2 runs (6 atoms, 60 k-points): 11 s (bands at 59 k-points) and 13 s (bands at 117 k-points) on 4 vCPUs (Intel Xeon).", "r²SCAN+rVV10+SOC single point with band energies, 2 runs (6 atoms, 45 k-points): 9 s (bands at 11 k-points) and 10 s (with a search for the band edges over many further k-points) on 16 vCPUs (AMD EPYC).", "Together these used 12 vCPU-minutes."]}}